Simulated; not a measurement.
{"material": "amorphous SiO₂/largely crystalline HfO₂ with an oxide layer of 75% Lu and 25% Gd", "family": "dipole layers between amorphous silica and largely crystalline hafnia", "design": {"dopant": "Lu", "codopant": "Gd", "share": 25}, "added_cations_1e14_per_cm2": {"Gd": 1.81, "Lu": 5.44}, "method": "Learned potentials made this structure. NEP89 quenched the two films, and PET-MAD relaxed them, and then, with every mass set to 25 u, melted the middle of the stack at 5000 K, held it at 3200 K for 4.5 ps, cooled it to 1400 K in 9 ps and then to 100 K, and relaxed it. r²SCAN in VASP at 420 eV (PAW, Γ point, dipole correction) then relaxed it for up to 12 steps, towards 0.12 eV/Å. Atoms tagged 0 stayed where the potentials put them, and those tagged 2 moved as one body. A threshold shift is the vacuum step of a blank, which is the same stack with a layer of HfO₂, less this stack's. The learned potential is poor for open 4f shells, so it melted Y in place of Gd, and only the DFT relaxation tells the two apart. There Gd is trivalent, with its 4f electrons held in the core, so their levels are left out of the gap. Our DFT code has no PAW file of Eu, Gd or Yb with 4f in the core, so VASP calculated these cells. The undoped ones are our DFT code's.", "check_against_measurements": "This method missed its check: for six elements, differences between mean shifts were 0.32 V off, where 0.25 was allowed and predicting no change gives 0.44. That supports a large change's direction, and not its size. The other quantities are unchecked. Measured with Gd alone, in other stacks: about −0.35 V from a cap of unknown dose, though +0.11 V without the gate's silicon overlayer (Caraveo-Frescas et al., Applied Physics Letters, 2012). No measured shift was compared for Lu.", "limits": "There is no silicon channel, gate metal or fixed charge, and the layer was put at the interface by hand. The potentials have no explicit long-range electrostatics. PET-MAD's energies favour large dipoles more than r²SCAN's do, so it probably exaggerates differences between layers. The slab's free faces can set its gap. The melt's height is fixed by an assumed volume for each oxide, which the added thickness mostly repeats.", "note": "This is one small glass. Its step scatters from glass to glass by 0.6 to 1.2 V, depending on the layer, so only the mean of many is a prediction. A state's shares are of its weight inside VASP's PAW spheres, and another division would give other shares.", "zero_of_the_shifts": "The blank only adds HfO₂ to HfO₂, which should shift nothing, yet its vacuum step lies 0.26 ± 0.05 V from that of the stack with no layer, for an unknown cause. So the zero of these shifts is unsure by about that much, and those from the blank were mostly more negative than the measured ones.", "threshold_shift_of_all_cells_V": {"mean": -0.373, "standard_error": 0.072, "cells": 128, "mean_from_the_stack_with_no_layer": -0.108}, "r2SCAN": {"vacuum_step_hafnia_less_silica_eV": -0.9, "slab_gap_eV": 3.989, "highest_filled_state_shares": {"O": 0.94, "Si": 0.0, "Hf": 0.06, "Gd": 0.0, "Lu": 0.0}, "lowest_empty_state_shares": {"O": 0.12, "Si": 0.0, "Hf": 0.83, "Gd": 0.0, "Lu": 0.04}, "threshold_shift_V": -0.727, "largest_force_left_eV_per_angstrom": 0.495, "dopants": {"Gd": {"effective_coordination_number": 5.18, "oxygen_bond_angstrom": 2.271, "share_of_its_oxygens_on_Si": 0.45, "share_of_its_oxygens_on_Hf": 0.64}, "Lu": {"effective_coordination_number": 5.2, "oxygen_bond_angstrom": 2.176, "share_of_its_oxygens_on_Si": 0.59, "share_of_its_oxygens_on_Hf": 0.62}}, "Si_O_Si_bridges": 35, "oxygens_on_one_Si": 25, "O_O_bonds": 0}, "structure_from_the_learned_potentials": {"cell_angstrom": [10.5, 10.5, 29.0], "elements": "O O O Si O Si Si Si O O O O O O Si O Si Si O O O O O O Si O Si O O Si Si Si O Si O O O Si Si O O O O O O O O Si O O O Si O Si O O O O O O Si O Si O Si O Si O Si O Si O O O O O O O Hf O O O O O O Hf Hf Hf O Hf O Hf O O Hf O O O O O O O O O O Hf O O Hf O O O O Hf O Hf Hf O O O O Hf O Hf O O Hf O O O Hf Hf O O Hf Hf Hf Hf O Hf Hf O O Hf O O Gd O O Lu Lu O Lu O Gd Lu O Lu O Lu O O O O", "tags": "10100011111111100111100011000101010111110011101110101110000000100111000011211211212212221111122212121121122211221111222221211221111121222221222111111111111111111111", "positions_angstrom": [[5.641, 7.217, 11.527], [4.009, 0.845, 5.808], [0.646, 2.3, 13.345], [4.506, 9.771, 5.923], [3.148, 3.468, 6.275], [2.521, 4.906, 6.872], [3.045, 4.773, 9.774], [9.061, 2.973, 9.35], [6.967, 0.185, 15.524], [8.988, 4.488, 12.462], [6.223, 3.903, 12.186], [9.929, 8.051, 12.735], [3.513, 6.361, 10.35], [6.951, 6.792, 13.709], [5.969, 9.631, 16.339], [4.399, 2.02, 8.168], [7.486, 9.611, 6.114], [4.724, 1.078, 9.536], [7.859, 2.051, 12.96], [3.486, 0.683, 10.454], [1.571, 6.404, 18.631], [7.993, 0.663, 5.973], [10.472, 0.589, 6.357], [8.596, 8.468, 5.7], [2.289, 5.534, 17.509], [5.485, 9.153, 13.257], [9.773, 7.464, 6.256], [3.448, 8.718, 5.212], [9.188, 4.302, 8.385], [0.676, 0.657, 13.349], [3.411, 1.947, 6.87], [9.423, 9.271, 11.844], [0.634, 7.739, 5.366], [7.86, 3.393, 12.079], [2.069, 1.305, 7.529], [2.903, 8.187, 12.113], [1.348, 6.152, 12.025], [5.633, 7.542, 13.126], [0.169, 9.026, 15.319], [7.77, 3.348, 10.398], [2.666, 6.396, 6.164], [0.243, 10.16, 8.753], [9.35, 8.722, 10.293], [1.553, 4.475, 10.032], [9.374, 8.086, 15.441], [9.349, 5.873, 6.183], [5.661, 10.169, 9.586], [2.118, 7.237, 11.109], [1.314, 7.885, 9.875], [8.902, 1.745, 8.251], [5.75, 2.119, 10.242], [9.834, 4.478, 6.897], [4.006, 3.839, 10.709], [5.681, 3.684, 10.61], [10.155, 2.693, 10.452], [1.863, 9.152, 7.052], [10.144, 7.732, 7.833], [6.03, 9.548, 5.341], [9.42, 3.087, 6.091], [0.948, 4.583, 7.046], [9.185, 1.55, 6.651], [3.348, 5.159, 8.229], [5.233, 6.557, 10.147], [7.209, 9.273, 7.677], [2.166, 7.961, 5.937], [4.399, 9.848, 16.234], [0.002, 8.603, 9.172], [5.891, 5.121, 9.828], [1.078, 0.036, 7.413], [4.611, 9.432, 7.52], [5.838, 8.989, 8.475], [5.655, 7.423, 8.864], [0.326, 5.186, 14.775], [10.49, 0.014, 12.026], [1.69, 4.383, 23.736], [1.524, 8.346, 14.74], [8.306, 5.022, 19.706], [4.129, 0.874, 23.786], [9.545, 4.541, 16.536], [3.173, 2.613, 15.674], [1.725, 2.636, 21.779], [6.038, 2.632, 18.055], [1.689, 0.883, 23.732], [6.942, 7.877, 23.737], [2.616, 9.387, 18.675], [5.567, 4.377, 22.263], [0.318, 4.379, 22.26], [8.235, 6.126, 23.36], [0.442, 4.267, 20.057], [7.345, 3.108, 19.463], [1.259, 4.284, 17.072], [1.366, 3.33, 15.04], [8.66, 3.276, 17.823], [4.132, 4.376, 23.787], [5.566, 0.875, 22.264], [9.379, 0.878, 23.788], [9.598, 6.243, 17.679], [1.727, 9.627, 21.778], [6.546, 6.224, 17.615], [9.382, 4.378, 23.786], [4.538, 6.718, 14.058], [7.935, 7.824, 19.518], [9.698, 2.63, 21.97], [0.164, 8.076, 20.067], [8.153, 1.234, 19.509], [8.233, 9.625, 23.362], [9.703, 9.631, 21.973], [4.45, 2.625, 21.973], [4.164, 9.549, 19.893], [3.086, 2.26, 18.775], [6.977, 6.128, 21.777], [9.701, 6.128, 21.967], [6.408, 8.12, 15.907], [6.846, 0.369, 13.475], [5.273, 7.965, 20.09], [10.246, 6.13, 19.547], [8.232, 2.628, 23.363], [4.451, 9.624, 21.97], [6.978, 9.622, 21.779], [6.941, 4.38, 23.733], [1.691, 7.876, 23.73], [0.527, 9.757, 18.896], [1.728, 6.124, 21.774], [6.147, 6.016, 15.596], [0.741, 9.312, 16.857], [4.452, 6.125, 21.97], [0.316, 0.881, 22.263], [5.519, 0.439, 20.09], [3.696, 4.884, 17.971], [5.816, 4.403, 20.143], [7.436, 9.902, 19.636], [1.283, 2.489, 19.409], [9.383, 7.876, 23.783], [9.076, 9.742, 18.191], [0.318, 7.877, 22.258], [5.57, 7.875, 22.263], [2.982, 6.125, 23.359], [2.981, 2.627, 23.362], [4.131, 7.875, 23.787], [6.663, 6.182, 19.614], [2.983, 9.624, 23.361], [6.975, 2.626, 21.78], [6.938, 0.876, 23.733], [4.267, 3.112, 17.39], [8.053, 5.376, 15.512], [2.723, 6.497, 16.247], [9.128, 6.4, 13.743], [6.417, 9.628, 17.928], [2.534, 4.25, 13.595], [0.601, 3.941, 11.817], [2.749, 8.636, 16.579], [10.017, 2.737, 15.706], [3.704, 10.212, 12.296], [10.344, 0.012, 14.673], [4.46, 3.229, 13.843], [8.196, 7.853, 17.281], [2.226, 0.342, 13.535], [9.106, 1.332, 17.089], [5.097, 1.252, 13.168], [2.319, 6.476, 13.99], [0.479, 1.334, 17.94], [0.63, 0.769, 20.241], [5.303, 4.222, 15.578], [7.957, 9.766, 12.29]]}, "structure_after_r2SCAN": {"cell_angstrom": [10.5, 10.5, 29.0], "elements": "O O O Si O Si Si Si O O O O O O Si O Si Si O O O O O O Si O Si O O Si Si Si O Si O O O Si Si O O O O O O O O Si O O O Si O Si O O O O O O Si O Si O Si O Si O Si O Si O O O O O O O Hf O O O O O O Hf Hf Hf O Hf O Hf O O Hf O O O O O O O O O O Hf O O Hf O O O O Hf O Hf Hf O O O O Hf O Hf O O Hf O O O Hf Hf O O Hf Hf Hf Hf O Hf Hf O O Hf O O Gd O O Lu Lu O Lu O Gd Lu O Lu O Lu O O O O", "tags": "10100011111111100111100011000101010111110011101110101110000000100111000011211211212212221111122212121121122211221111222221211221111121222221222111111111111111111111", "positions_angstrom": [[5.705, 7.23, 11.471], [4.009, 0.845, 5.808], [0.683, 2.347, 13.299], [4.506, 9.771, 5.923], [3.148, 3.468, 6.275], [2.521, 4.906, 6.872], [3.089, 4.751, 9.778], [9.062, 2.975, 9.344], [6.758, 0.26, 15.471], [9.042, 4.506, 12.42], [6.284, 3.941, 12.158], [10.06, 8.191, 12.65], [3.522, 6.349, 10.352], [7.067, 6.888, 13.644], [5.869, 9.622, 16.287], [4.399, 2.02, 8.168], [7.486, 9.611, 6.114], [4.731, 1.08, 9.527], [7.879, 2.069, 12.959], [3.477, 0.691, 10.422], [1.729, 6.653, 18.301], [7.993, 0.663, 5.973], [10.472, 0.589, 6.357], [8.596, 8.468, 5.7], [2.408, 5.52, 17.398], [5.516, 9.168, 13.196], [9.773, 7.464, 6.256], [3.448, 8.718, 5.212], [9.188, 4.302, 8.385], [0.706, 0.709, 13.217], [3.411, 1.947, 6.87], [9.433, 9.366, 11.779], [0.634, 7.739, 5.366], [7.907, 3.409, 12.076], [2.069, 1.305, 7.529], [2.931, 8.164, 12.094], [1.315, 6.166, 12.009], [5.72, 7.566, 13.058], [0.272, 9.081, 15.223], [7.762, 3.361, 10.383], [2.666, 6.396, 6.164], [0.243, 10.16, 8.753], [9.312, 8.745, 10.254], [1.603, 4.427, 10.039], [9.446, 8.175, 15.315], [9.349, 5.873, 6.183], [5.654, 10.157, 9.595], [2.104, 7.244, 11.09], [1.309, 7.887, 9.855], [8.902, 1.745, 8.251], [5.781, 2.11, 10.21], [9.834, 4.478, 6.897], [4.081, 3.847, 10.708], [5.772, 3.678, 10.57], [10.139, 2.732, 10.472], [1.863, 9.152, 7.052], [10.144, 7.732, 7.833], [6.03, 9.548, 5.341], [9.42, 3.087, 6.091], [0.948, 4.583, 7.046], [9.185, 1.55, 6.651], [3.348, 5.159, 8.229], [5.247, 6.541, 10.128], [7.209, 9.273, 7.677], [2.166, 7.961, 5.937], [4.286, 9.566, 16.161], [-0.011, 8.608, 9.165], [5.917, 5.119, 9.776], [1.078, 0.036, 7.413], [4.611, 9.432, 7.52], [5.838, 8.989, 8.475], [5.655, 7.423, 8.864], [0.433, 5.225, 14.752], [10.461, 0.144, 11.893], [1.801, 4.594, 23.519], [1.594, 8.259, 14.755], [8.43, 5.244, 19.563], [4.24, 1.085, 23.569], [9.628, 4.658, 16.432], [3.237, 2.699, 15.613], [1.836, 2.848, 21.563], [6.191, 2.768, 17.917], [1.8, 1.094, 23.516], [7.053, 8.089, 23.52], [2.679, 9.6, 18.598], [5.678, 4.588, 22.046], [0.429, 4.591, 22.044], [8.346, 6.337, 23.144], [0.598, 4.483, 19.847], [7.462, 3.29, 19.346], [1.339, 4.275, 17.091], [1.413, 3.361, 14.983], [8.802, 3.453, 17.774], [4.243, 4.587, 23.57], [5.677, 1.086, 22.047], [9.49, 1.09, 23.572], [9.73, 6.382, 17.523], [1.838, 9.839, 21.562], [6.635, 6.304, 17.481], [9.493, 4.589, 23.57], [4.649, 6.692, 13.964], [7.995, 8.025, 19.299], [9.809, 2.842, 21.754], [0.248, 8.247, 19.858], [8.265, 1.399, 19.309], [8.344, 9.837, 23.145], [9.814, 9.842, 21.756], [4.561, 2.837, 21.756], [4.41, 9.785, 19.537], [3.226, 2.244, 18.622], [7.088, 6.34, 21.561], [9.812, 6.34, 21.75], [6.535, 8.198, 15.883], [6.823, 0.39, 13.436], [5.395, 8.14, 19.918], [10.354, 6.299, 19.387], [8.343, 2.839, 23.147], [4.562, 9.836, 21.754], [7.089, 9.834, 21.563], [7.052, 4.591, 23.517], [1.802, 8.088, 23.513], [0.639, 9.967, 18.761], [1.838, 6.336, 21.558], [6.241, 6.067, 15.506], [0.785, 9.374, 16.78], [4.563, 6.337, 21.754], [0.426, 1.093, 22.046], [5.682, 0.712, 19.961], [3.755, 4.876, 18.004], [5.938, 4.589, 19.954], [7.524, 10.076, 19.461], [1.417, 2.679, 19.155], [9.494, 8.087, 23.566], [9.08, 9.911, 17.986], [0.429, 8.088, 22.042], [5.681, 8.086, 22.047], [3.093, 6.336, 23.142], [3.092, 2.838, 23.145], [4.242, 8.086, 23.57], [6.757, 6.372, 19.456], [3.094, 9.836, 23.144], [7.086, 2.837, 21.564], [7.049, 1.088, 23.517], [4.407, 3.187, 17.284], [8.138, 5.451, 15.422], [2.904, 6.312, 16.053], [9.266, 6.486, 13.627], [6.151, 9.823, 17.934], [2.539, 4.264, 13.496], [0.638, 3.959, 11.804], [2.661, 8.395, 16.706], [10.048, 2.846, 15.624], [3.752, 10.199, 12.227], [10.442, 0.041, 14.549], [4.491, 3.276, 13.741], [8.348, 7.951, 17.126], [2.25, 0.362, 13.365], [9.162, 1.505, 17.06], [5.107, 1.258, 13.044], [2.446, 6.491, 13.916], [0.58, 1.459, 17.744], [0.703, 1.016, 20.038], [5.388, 4.278, 15.519], [7.968, 9.803, 12.274]]}, "run_times": ["melt and quench of 2 cells with the learned potential PET-MAD, 64 runs (164 atoms): 4,223 to 5,994 s each on 4 vCPUs (AMD EPYC).", "r²SCAN relaxation in VASP, 128 runs (164 atoms): 2,207 to 19,687 s each on 16 vCPUs (AMD EPYC, Intel Xeon).", "HSE06 single point in VASP, 4 runs (164 atoms): 1,446 to 2,193 s each on 16 vCPUs (AMD EPYC)."]}